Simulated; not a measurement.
{"formula": "SrAg9Al2", "space_group": "I4_1/amd", "property": "optical response and colour of a metal", "method": {"name": "r²SCAN", "program": "dft", "known_error": "In our tests on 21 metals, its reflectance near 633 nm missed the measured one by 4 percentage points in the median, but by 19 to 28 in copper, TiN and AuAl₂, and in an earlier test by 38 in VN."}, "notes": ["The spectrum is that of independent particles, without local fields or spin–orbit coupling. The free electrons' damping isn't calculated, but taken as 0.1 eV. The transitions between bands are smeared by 0.1 eV, and their lifetimes, which would smooth peaks and dips, are left out.", "A reflectance is a flat surface's at normal incidence, and the colour is that of its mirror reflection in daylight. They and ε are means over polarisations. The film is free-standing and has that mean ε, and the sunlight is AM1.5G. The sphere is far smaller than the wavelength, and a value for a range is a mean over photon energy.", "r²SCAN puts the filled d bands of Ag too high, so any transitions from them begin too low, in a true metal by some tenths of an eV.", "The lowest plasmon is taken as the first energy at which ε₁ rises through zero with an ε₂ under 2, or under 5 if that zero is sharp. The strongest peak of energy loss can lie far higher."], "structure": {"origin_choice": 2, "cell": {"a": 11.254, "c": 7.243}, "sites": [["Sr", "4a", 0, 0.75, 0.125], ["Ag", "4b", 0, 0.25, 0.375], ["Ag", "32i", 0.1221, 0.0461, 0.1869], ["Al", "8d", 0, 0, 0.5]], "relaxed_in": "r²SCAN", "starting_structure": "a calculated one from the Alexandria database"}, "values": {"unscreened_plasma_energy_of_free_electrons_eV": 4.18, "least_unscreened_plasma_energy_over_polarisations_eV": 4.01, "polarisation_of_plasmon_and_onset": "along c", "lowest_plasmon_eV": 7.46, "interband_onset_eV": null, "reflectance_percent": {"450 nm": 74, "550 nm": 82, "633 nm": 86, "650 nm": 87}, "permittivity_at_633_nm": {"ε1": -18, "ε2": 6.4}, "interband_ε2": {"0.5 eV": 188, "0.75 eV": 87, "1 eV": 44, "1.25 eV": 22, "1.5 eV": 12, "2 eV": 5.8, "3 eV": 2.9, "5 eV": 4.5}, "plasmonic_quality_−ε1/ε2_at_633_nm": 2.8, "colour_CIELAB": {"L*": 93, "a*": 0, "b*": 6, "C*": 6}, "sunlight_absorbed_by_an_opaque_piece_percent": 16, "daylight_through_a_10_nm_film_percent": 43, "width_of_hyperbolic_range_eV": 0.0, "absorption_of_a_small_sphere_in_water_um2_per_um3": {"400 to 700 nm": 30, "700 to 1350 nm": 1.6}, "mean_interband_ε2_from_800_to_2500_nm": 59}, "ground_state": {"method": "r²SCAN", "program": "dft", "energy_above_hull_meV_per_atom": 19, "magnetic_order": "none"}, "notes_on_the_results": {"notes": ["The free electrons' plasma energy is 4.18 eV (4.0 across c and 4.5 along c). The plasmon is given for light polarised along c, where the crystal conducts best. With the transitions between bands, the lowest plasmon lies at 7.46 eV, where that polarisation's ε₁ rises through zero and ε₂, with the free electrons' part, is 1.6. By axis, the lowest plasmons are: 7.60 eV (a zero at 4.10 eV is too damped) across c and 7.46 eV along c.", "Up to 8 eV, the mean ε₂ of the transitions between bands has a local peak of 5.0 at 4.6 eV. For light polarised along c, the ε₂ of the transitions between bands is already over 1 at 0.3 eV, the lowest energy that is looked at, so no onset is given. A clear window, in which it stays under 1 just above the plasmon, is looked for only where the plasmon lies under 5 eV.", "Between 0.5 and 5 eV, a small sphere of it in water absorbs with its most prominent peak at 3.24 eV, where its cross-section for each volume is 124 μm² per μm³ and ε is −3.3 + 2.7i for the polarisation that absorbs most. The sphere's plasmon needs ε₁ near −3.5 and a small ε₂.", "From 7.46 eV to 7.59 eV, ε₁ is negative for one polarisation and positive for another, and that is the widest of several such stretches. But to count as hyperbolic it has to be larger in size than ε₂ in both, and no such range is 0.05 eV wide. Within that stretch it comes nearest at 7.56 eV, where ε is −0.06 + 1.6i across c and 0.06 + 1.6i along c."]}, "run_times": {"this_property": ["r²SCAN single point with independent-particle optics (24 atoms, 160 k-points, 80-point k-mesh for the optics, 332 bands, k·p interpolation between the k-points): 3.0 min on 16 vCPUs (Intel Xeon)."]}}